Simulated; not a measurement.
{"formula": "Te", "space_group": "R-3m", "property": "Bader charges", "method": {"name": "r²SCAN+rVV10, with Bader's analysis of the density", "program": "our DFT code", "known_error": "In our tests on over 100 crystals, our DFT code's and VASP's mean charges of an element differed by 0.01 e in the median, and by about 0.3 e at most, in perchlorates, where our DFT code's match a calculation with all the electrons."}, "notes": ["A Bader charge is not an oxidation state: in a salt it's usually smaller, and in an alloy it also counts how the atoms share the space.", "Our own script averages the atoms' charges, and gives any maximum of the density on a bond between two like atoms of a non-metal or metalloid to those atoms.", "Electrons between the atoms, as in an electride, count as an atom's unless the density has a maximum there.", "The values leave out spin–orbit coupling."], "structure": {"cell": {"a": 4.53, "c": 5.378}, "sites": [["Te", "3a", 0, 0, 0]], "relaxed_in": "r²SCAN+rVV10", "starting_structure": "a calculated one from the Open Quantum Materials Database"}, "values": {"mean_charges_e": {"Te": 0.0}, "mean_basin_volumes_Å3": {"Te": 31.9}}, "ground_state": {"method": "r²SCAN+rVV10", "program": "our DFT code", "energy_above_hull_meV_per_atom": 67, "magnetic_order": "none"}, "notes_on_the_results": {"notes": ["The remaining notes are on the crystal's structure and ground state.", "The crystal lies 67 meV per atom above another structure of this formula, a measured one (COD 9008580) in space group P3_221, whose strongest bonds, judged by their lengths, form chains."]}, "run_times": {"this_property": ["Our DFT code, r²SCAN+rVV10 single point with Bader charges (1 atom, 6,750 k-points): 7 s on 4 vCPUs (AMD EPYC)."]}}